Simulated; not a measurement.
{"formula": "Ca2Si", "space_group": "Pnma", "property": "point defect", "of": {"defect": "Ni on Ca's site", "site": ["Ca", "4c", 0.1537, 0.25, 0.5751]}, "method": {"name": "HSE06 supercell at one k-point, with the atoms held where r²SCAN left them after a search in PBEsol, and corrected for its size", "program": "VASP 6.6.1, with our DFT code for the band gap and the permittivities, our DFT code for the step to the valence-band top, and pydefect 0.10.1 for the correction", "known_error": "Twelve levels of V to Ni in five semiconductors, none an oxide or halide, lay 0.2 eV too near the valence band on average and up to 0.75. Any check of this hybrid's levels against measurement, here or in the notes, used r²SCAN's step from the supercell's highest filled level to the valence-band top. None was repeated with the hybrid's own step, which is used here. That step is calculated in our DFT code, and is taken to be the same in VASP."}, "notes": ["Where Ni has a partly filled d or f shell, its levels are less sure, since its structures and spins are r²SCAN's, and a hybrid too can misplace such a shell.", "An electron that might trap itself beside it wasn't sought. Places off the site weren't searched at a charge of 0, and so small an ion may lie lower at one. Only the nearest neighbours are listed, so longer bonds may be left out."], "caution": "Some of these results are doubtful; see the notes after them.", "structure": {"cell": {"a": 7.619, "b": 4.815, "c": 9.007}, "sites": [["Ca", "4c", 0.0194, 0.25, 0.1776], ["Ca", "4c", 0.1537, 0.25, 0.5751], ["Si", "4c", 0.2534, 0.25, 0.8958]], "relaxed_in": "r²SCAN", "starting_structure": "a calculated one from the Materials Project"}, "values": {"host_band_gap_eV": 0.71, "stable_charges": [0, -1], "transition_levels": [{"charges": "0/-1", "above_valence_band_eV": 0.16, "below_conduction_band_eV": 0.55}]}, "ground_state": {"method": "r²SCAN", "program": "our DFT code", "energy_above_hull_meV_per_atom": 0, "magnetic_order": "none"}, "notes_on_the_results": {"notes": ["Charges from +4 to −2 were calculated, in a supercell of 48 atoms whose images lie 11.8 Å apart. There, at one mean-value k-point, away from Γ, VASP relaxed 35 defect structures with PBEsol, and then, with r²SCAN, the best at each charge that the defect held. A relaxation stops, often at its first step in the second functional, once it is predicted to gain under 4 meV more in the first or 8 meV in the second, and that gain is counted. One that runs out of steps may have up to 50 meV left. The size correction (after Kumagai and Oba) uses a static permittivity of 23 to 27 by axis, from our DFT code's perturbation theory with r²SCAN. That functional gives this crystal a direct gap of only 0.54 eV, so the permittivity is a rough one, from a coarse k-mesh that avoids the points of high symmetry. Of two sites it is on the one that is lowest at a charge of 0, by 0.57 eV in PBEsol. Its other charges were started only there, and on another site its levels may differ.", "VASP then ran HSE06 on five of the defect's structures and on the perfect cell, with the atoms held. Those are the states that were stable in r²SCAN or might become so, and the hybrid hasn't tested any other charge. The valence-band top is the perfect cell's highest level, moved by HSE06's own step from its k-point to the true top, and the gap of 0.7 eV is HSE06's by our DFT code. The step from the perfect cell's highest filled level to the valence-band top is 0.17 eV, by two HSE06 runs in our DFT code on r²SCAN's structures: the perfect supercell at its one k-point, and the crystal's own cell on a k-mesh. Having only one k-point shifts that level, usually downwards through the exact exchange, and counting the step from it cancels that error.", "As the Fermi level rises through the gap, the defect's charge goes from 0 to −1. (0/−1) lies 0.16 eV above the valence-band top and 0.55 eV below the conduction-band bottom. No positive state was found to be stable in the gap (though the crossing (+1/0) lies only 0.04 eV inside the valence band).", "Counting from the valence-band top, the study from r²SCAN's energies, in the same gap, has (0/−1) at 0.33 eV.", "At a charge of 0, with two unpaired electrons and 77% of the atoms' spin on one Ni, it has 3 Si at 2.41 to 2.54 Å and 6 Ca at 2.89 to 3.55 Å, where Ca had 4 Si at 2.98 to 3.06 Å and 7 Ca at 3.54 to 3.62 Å (of which 2 Ca are now 3.89 Å away and 1 Si is now 3.90 Å away), and lies 0.8 Å off the site. At a charge of −1, with one unpaired electron and 95% of the atoms' spin on one Ni, it has 3 Si at 2.48 to 2.57 Å and 6 Ca at 2.82 to 3.51 Å, where Ca had 4 Si at 2.98 to 3.06 Å and 7 Ca at 3.54 to 3.62 Å (of which 2 Ca are now 3.88 to 3.93 Å away and 1 Si is now 3.93 Å away), and lies 0.8 Å off the site.", "The remaining notes are on the crystal's structure and ground state.", "At its size, the gap in r²SCAN is typically 20 to 40% too narrow, by our tests, and can be under half the real one."]}, "run_times": {"this_property": ["Our DFT code, r²SCAN single point (12 atoms, 45 k-points): 7 s on 4 vCPUs (AMD EPYC).", "Our DFT code, HSE06 single point with band energies (12 atoms, 54 k-points, bands at 2 k-points): 88 s on 16 vCPUs (AMD EPYC).", "Our DFT code, r²SCAN single point with band energies (12 atoms, 72 k-points, bands at 4 k-points): 14 s on 4 vCPUs (AMD EPYC).", "Our DFT code, r²SCAN DFPT permittivity and Born charges with their ground state (12 atoms, 45 k-points): 2.3 min on 16 vCPUs (AMD EPYC).", "Our DFT code, r²SCAN DFPT Γ-point phonons with their ground state (12 atoms, 45 k-points): 6.8 min on 16 vCPUs (AMD EPYC).", "pydefect, finite-size charge corrections, 45 runs: 2 to 3 s each on 4 vCPUs, summing to 1.9 min.", "Our DFT code, HSE06 single point of the perfect supercell for the step to the valence-band top (48 atoms, 1 k-point): 18 s on 16 vCPUs (Intel Xeon).", "Our DFT code, HSE06 single point with band edges for the step to the valence-band top (12 atoms, 60 k-points): 24 s on 16 vCPUs (Intel Xeon).", "Its runs, timed or not, include those on the perfect crystal, and the semilocal search for the defect's structures."]}}